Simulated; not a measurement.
{"formula": "CaTeO3", "space_group": "P2_1", "property": "band gap", "method": {"name": "HSE06, without phonons or spin–orbit coupling, but for the values that name the coupling", "program": "dft"}, "notes": ["The change that spin–orbit coupling makes to the gap is from HSE06 made self-consistent with it.", "The remaining notes are on the crystal's structure and ground state.", "A real form can lie above another if it is made at high pressure or temperature. DFT can also misrank two forms, as r²SCAN puts rutile above anatase, and hcp Co above bcc."], "caution": "The crystal's structure or ground state is in some doubt; see the notes after the results.", "values": {"band_gap_eV": 4.42, "gap_type": "direct", "valence_top_at": "Γ", "conduction_bottom_at": "Γ", "least_direct_gap_eV": 4.42, "band_gap_with_spin_orbit_eV": 4.41, "least_direct_gap_with_spin_orbit_eV": 4.41}, "structure": {"cell": {"a": 8.517, "b": 5.684, "c": 11.34, "beta": 110.09}, "sites": [["Ca", "2a", 0.0021, 0, 0.132], ["Ca", "2a", 0.0216, 0.9279, 0.6171], ["Ca", "2a", 0.297, 0.9829, 0.9474], ["Te", "2a", 0.2542, 0.4926, 0.1704], ["Te", "2a", 0.3069, 0.9059, 0.4728], ["Te", "2a", 0.3304, 0.4217, 0.7529], ["O", "2a", 0.0749, 0.395, 0.217], ["O", "2a", 0.1527, 0.2334, 0.7575], ["O", "2a", 0.1531, 0.726, 0.0513], ["O", "2a", 0.1719, 0.1454, 0.4952], ["O", "2a", 0.1821, 0.6733, 0.5157], ["O", "2a", 0.2061, 0.2572, 0.0474], ["O", "2a", 0.2372, 0.6952, 0.7944], ["O", "2a", 0.2397, 0.8764, 0.2997], ["O", "2a", 0.4701, 0.3127, 0.9104]], "relaxed_in": "r²SCAN", "starting_structure": "a calculated one from the Materials Project"}, "ground_state": {"method": "r²SCAN", "program": "dft", "energy_above_hull_meV_per_atom": 16, "band_gap_eV": 3.59, "band_gap_with_spin_orbit_eV": 3.58, "magnetic_order": "none"}, "notes_on_the_results": {"notes": ["The remaining notes are on the crystal's structure and ground state.", "The crystal lies 16 meV per atom above another structure of this formula, in space group P4_3."], "on_the_method": {"known_error": "In our tests on crystals other than halides to which it gave 4 to 6 eV, HSE06 missed 14 measured band gaps by 0.4 eV on average, nearly always too narrow, and 28 edges of absorption by as much, either way."}}, "run_times": {"this_property": ["HSE06 single point with band energies, 2 runs (30 atoms): 31 s (12 k-points, bands at 6 k-points) and 57 s (9 k-points, bands at 1 k-point) on 16 vCPUs (AMD EPYC).", "HSE06+SOC single point with band energies (30 atoms, 9 k-points, bands at 1 k-point): 4.7 min on 32 vCPUs (Intel Xeon).", "Together these used 2.9 vCPU-hours."]}}